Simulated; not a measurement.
{"material": "amorphous HfO₂", "defect": "Te in place of Hf", "method": "These results are calculated by density functional theory, in the hybrid HSE06 unless a key names another functional. The film is modelled by 6 periodic cells, with no surface, which were chosen from 12 for a low energy and a wide gap. First the learned potential PET-MAD-S 1.6 quenched them from the melt at about 70 K/ps, with springs to keep hot anions from pairing. r²SCAN then aged each by keeping whichever of over 100 local disturbances lowered it, and r²SCAN+rVV10 relaxed it to zero stress. Plain r²SCAN then relaxed its atoms once more. Each site is a random Hf atom of a cell. The film only relaxes about the defect, and isn't melted or annealed with it, so an impurity that was there during growth may be bonded otherwise. Our plane-wave PAW DFT code relaxed each charge at fixed volume and spin, first in r²SCAN (500 eV) from distorted starts and from the neighbouring charges' structures, and then in HSE06 (450 eV) from the best of those, at Γ. Spin–orbit coupling and zero-point motion are left out. Charged cells have Kumagai and Oba's correction, and vertical levels that of Gake et al., both in our own code, with the film's dielectric constants from perturbation theory in r²SCAN, at Γ in one to three of its cells.", "known_error": "In our tests, mostly on vacancies, H and main-group guests in oxides and nitrides, a site's thermodynamic level in HSE06 moved by 0.05 eV in VASP at the same structures (root mean square), by 0.2 in a cell four times as large, and by 0.2 with 60% more starts, which moved a mean of six sites by 0.1. Most hardly moved, and a few by 1 eV or more. Those starts moved HSE06's vertical levels by 0.4 eV, and formation energies in both HSE06 and r²SCAN by 0.2, apart from two sites in Si₃N₄. Where we compared them, HSE06's gaps of such cells lay from about 1.5 eV under measured ones (SiO₂ and AlN) to about 1 over (Nb₂O₅), so whether a level near an edge is in a real film's gap isn't settled.", "check_against_measurements": "In HSE06, eleven vertical levels in amorphous oxides were 0.9 eV from measured absorption, photoemission and detrapping energies (root mean square), which misses our bar of 0.6, though an absorption also has the attraction that these leave out. The error in a change was 1.2 eV, against 2.1 for predicting none. HSE06's thermodynamic levels in two silicate glasses failed against redox potentials in melts: under 80% of pairs were in order, and changes were worse than predicting none. A melt compensates each charge and these cells don't, and the errors follow the defect's charge, by about 1 eV for each unit.", "definitions": "A level is the Fermi level at which two relaxed charges are equal in energy, whatever barrier lies between them. A vertical level keeps the atoms of its first charge, and has no attraction between electron and hole. Each method's edges are its own highest filled and lowest empty levels of the same cell with nothing added. They can be tail states, and they and the film's own traps can lie on the miscoordinated atoms that a fast quench leaves. U is the level at which a charge gains an electron less that at which it loses one. It is given only at sites where every carrier is on or beside the defect, and the spin on the Te changes in both steps with no bond between anions made or broken, so its mean needn't be the difference of the mean levels. A carrier counts as spread if under about half of it lies in a sphere of 15 atoms' volume. So small a cell can't hold a shallow, hydrogen-like state. A state with no unpaired electron is spin-restricted. Each method has its own state of each charge, which is the lowest that it found, except that one with a spread carrier has to be 0.7 eV lower to count, and one with a carrier trapped elsewhere 0.5 eV. Charges that weren't tried can be lower, as the film itself can trap further carriers. A bond is any contact within 0.45 Å of the covalent radii's sum that no third atom bridges at over 80°. Formation energies have the Fermi level at the method's own valence edge, and exchange atoms with trigonal Te and hcp Hf. They leave out what the glass itself gained, where undoing the defect shows a gain. If the Te held all the change, its formal valence would be the charge plus 4. An atom's spin or share is that in its Voronoi cell.", "charges_tried": ["+2", "+1", "0", "−1"], "site": "6 of 6", "place_angstrom": [1.15, 5.49, 5.66], "bonds_of_the_Hf_that_was_there_in_r2scan": "O at 2.01, O at 2.02, O at 2.07, O at 2.07, O at 2.08, O at 2.15, O at 2.71 Å", "the_host_cells_atoms_by_number_of_bonds_in_r2scan": {"Hf": {"5": 1, "6": 12, "7": 19, "8": 4}, "O": {"2": 3, "3": 42, "4": 25, "5": 2}}, "structure_before_relaxing_made_from_the_r2scan_host": {"lattice_angstrom": [[11.318, 0.218, -0.187], [0.216, 10.967, -0.018], [-0.187, -0.018, 10.689]], "positions_angstrom": {"Hf1": [10.1, 7.27, 6.88], "Hf2": [10.08, 7.34, -0.16], "Hf3": [4.22, 4.71, 1.27], "Hf4": [3.18, 8.56, 7.41], "Hf5": [4.3, 5.72, 5.97], "Hf6": [0.74, 1.91, 9.26], "Hf7": [3.31, 7.65, 10.53], "Hf8": [9.92, 6.94, 3.65], "Hf9": [4.31, 1.42, 3.61], "Hf10": [8.03, 4.73, 6.18], "Hf11": [7.99, 10.23, 10.1], "Hf12": [1.18, 5.61, 9.34], "Hf13": [7.8, 1.91, 4.42], "Hf14": [5.63, 3.45, 8.88], "Hf15": [8.94, 9.8, 5.06], "Hf16": [10.22, 3.78, 3.94], "Hf17": [-0.33, 9.79, 8.67], "Hf18": [8.78, 4.35, 9.51], "Hf19": [6.71, 10.39, 2.45], "Hf20": [6.57, 7.14, 8.35], "Hf21": [2.04, 3.28, 3.38], "Hf22": [1.45, 6.5, 2.17], "Hf23": [7.9, 4.55, 2.11], "Hf24": [3.75, 8.6, 3.21], "Hf25": [6.62, 7.55, 4.53], "Hf26": [10.22, 2.08, 1.03], "Hf27": [1.9, 0.21, 1.03], "Hf28": [3.78, 1.9, 6.77], "Hf29": [4.54, -0.04, 9.56], "Hf30": [0.54, 1.5, 5.99], "Hf31": [6.94, 7.34, 1.05], "Hf32": [6.18, 10.42, 6.59], "Hf33": [1.08, 9.06, 5.13], "Hf34": [10.05, 9.96, 1.89], "Hf35": [8.76, 1.84, 7.6], "O36": [9.69, 5.17, 2.56], "O37": [3.11, 9.21, 5.15], "O38": [9.78, 5.43, 5.28], "O39": [1.72, 8.12, 3.36], "O40": [7.88, 0.41, 6.14], "O41": [3.01, 9.28, 1.21], "O42": [3.91, 9.16, 9.28], "O43": [-0.02, 0.03, 1.91], "O44": [1.46, 3.71, 9.03], "O45": [4.67, 6.93, 7.61], "O46": [5.22, 1.12, 5.49], "O47": [6.82, 5.11, 8.75], "O48": [8.09, 9.11, 1.48], "O49": [5.84, 8.35, 2.53], "O50": [0.67, 3.43, 5.29], "O51": [7.43, 2.56, 8.99], "O52": [6.85, 9.63, 4.55], "O53": [2.89, 4.73, 4.82], "O54": [10.83, 1.2, 7.48], "O55": [6.56, 8.44, 6.69], "O56": [8.64, 3.49, 0.59], "O57": [6.64, 10.46, 8.54], "O58": [4.18, 3.32, 2.84], "O59": [8.41, 6.46, 7.53], "O60": [6.31, 1.42, 3.07], "O61": [10.65, 7.96, 8.67], "O62": [4.65, 7.15, 4.48], "O63": [10.56, 7.67, 1.81], "O64": [8.84, 0.55, 0.82], "O65": [4.28, 10.51, 7.26], "O66": [7.81, 4.04, 4.18], "O67": [8.43, 6.07, 0.42], "O68": [6.09, 5.48, 1.71], "O69": [6.28, 10.68, 0.41], "O70": [13.85, 1.58, 2.38], "O71": [8.97, 2.56, 2.78], "O72": [8.68, 7.77, 5.19], "O73": [9.27, 3.87, 7.57], "O74": [4.69, 10.48, 3.01], "O75": [0.48, 5.53, 3.71], "O76": [0.31, 5.68, 7.47], "O77": [3.1, 5.57, 10.33], "O78": [8.67, 10.98, 3.39], "O79": [-0.68, 5.29, -0.74], "O80": [1.95, 1.55, 7.47], "O81": [4.43, 3.86, 7.11], "O82": [10.03, 2.55, 9.59], "O83": [2.17, 4.61, 1.87], "O84": [4.95, 3.51, 10.67], "O85": [4.87, 1.65, 8.45], "O86": [10.4, 9.15, 3.78], "O87": [9.76, 2.22, 5.3], "O88": [2.78, 1.97, 4.98], "O89": [3.51, 6.84, 1.9], "O90": [2.57, 6.8, 6.28], "O91": [0.65, 10.94, 4.84], "O92": [10.21, 9.42, -0.15], "O93": [1.0, 6.91, 0.3], "O94": [5.38, 7.29, 10.3], "O95": [8.98, 0.03, 8.69], "O96": [7.32, 2.83, 6.29], "O97": [11.37, 7.46, 5.24], "O98": [12.01, 2.19, 11.05], "O99": [2.2, 7.41, 8.86], "O100": [10.13, 9.39, 6.61], "O101": [0.15, 2.76, 2.81], "O102": [7.8, 8.15, 9.74], "O103": [3.03, 0.9, 10.38], "O104": [7.86, 6.76, 3.06], "O105": [1.33, 9.34, 7.2], "O106": [0.72, -0.22, 9.83], "O107": [6.39, 5.84, 5.77], "Te108": [1.15, 5.49, 5.66]}}, "gap_in_hse06_ev": 5.61, "gap_in_r2scan_ev": 4.49, "levels": [{"charges": "+2/+1", "above_valence_edge_in_hse06_ev": 2.79, "below_conduction_edge_in_hse06_ev": 2.82, "above_valence_edge_in_r2scan_ev": 1.93}, {"charges": "+1/0", "above_valence_edge_in_hse06_ev": 1.76, "below_conduction_edge_in_hse06_ev": 3.85, "above_valence_edge_in_r2scan_ev": 1.04}, {"charges": "0/−1", "above_valence_edge_in_hse06_ev": 3.42, "below_conduction_edge_in_hse06_ev": 2.19, "above_valence_edge_in_r2scan_ev": 2.57}, {"charges": "+2/0", "above_valence_edge_in_hse06_ev": 2.28, "below_conduction_edge_in_hse06_ev": 3.33, "above_valence_edge_in_r2scan_ev": 1.49}], "vertical_levels": [{"from_charge": "+2", "to_charge": "+1", "above_valence_edge_in_hse06_ev": 4.35, "below_conduction_edge_in_hse06_ev": 1.26}, {"from_charge": "+1", "to_charge": "+2", "above_valence_edge_in_hse06_ev": 1.13, "below_conduction_edge_in_hse06_ev": 4.48}, {"from_charge": "+1", "to_charge": "0", "above_valence_edge_in_hse06_ev": 3.25, "below_conduction_edge_in_hse06_ev": 2.36}, {"from_charge": "0", "to_charge": "+1", "above_valence_edge_in_hse06_ev": 0.27, "below_conduction_edge_in_hse06_ev": 5.34}, {"from_charge": "0", "to_charge": "−1", "above_valence_edge_in_hse06_ev": 5.58, "below_conduction_edge_in_hse06_ev": 0.03}, {"from_charge": "−1", "to_charge": "0", "above_valence_edge_in_hse06_ev": 1.48, "below_conduction_edge_in_hse06_ev": 4.13}], "u_by_charge_in_hse06_ev": {"+1": -1.03, "0": 1.66}, "gained_by_the_glass_itself_in_hse06_ev": 0.12, "gained_by_the_glass_itself_in_r2scan_ev": 0.16, "states_in_hse06": [{"charge": "+2", "unpaired_electrons": 0, "lowest_of_the_charges_tried_at_fermi_levels": "below 2.28 eV", "formation_energy_in_r2scan_ev": 6.06, "correction_included_in_hse06_ev": 0.19, "bonds_of_the_added_Te": "O at 1.88, O at 1.89, O at 1.89, O at 1.90, O at 1.93, O at 2.04 Å", "unpaired_electrons_tried_in_either_method": [0], "starts": {"HSE06": 1, "r²SCAN": 7}, "largest_force_ev_per_angstrom": 0.023, "relaxed_positions_of_atoms_that_moved_over_0.15_angstrom": {"Hf5": [4.4, 5.8, 6.16], "Hf6": [0.92, 1.84, 9.26], "Hf9": [4.17, 1.43, 3.68], "Hf12": [1.34, 5.55, 9.41], "Hf14": [5.81, 3.36, 8.93], "Hf16": [10.12, 3.77, 4.12], "Hf18": [8.95, 4.31, 9.44], "Hf21": [1.82, 2.94, 2.4], "Hf23": [8.02, 4.64, 2.1], "Hf27": [1.83, -0.04, 0.93], "Hf28": [3.67, 2.41, 6.68], "Hf29": [4.45, 0.04, 9.46], "Hf30": [0.65, 1.51, 5.88], "O36": [9.91, 5.19, 2.67], "O38": [9.63, 5.5, 5.3], "O42": [3.72, 9.25, 9.38], "O46": [5.0, 1.27, 5.59], "O47": [6.95, 5.08, 8.8], "O50": [0.38, 3.64, 5.69], "O51": [7.58, 2.47, 8.98], "O53": [2.84, 4.36, 6.07], "O57": [6.59, 10.68, 8.54], "O58": [3.9, 3.32, 2.73], "O63": [10.71, 7.55, 1.85], "O65": [4.31, 10.35, 7.35], "O67": [8.56, 6.19, 0.52], "O70": [13.94, 1.29, 2.21], "O74": [4.68, 10.45, 3.19], "O75": [1.32, 5.16, 3.85], "O76": [0.46, 5.68, 7.41], "O77": [3.28, 5.57, 10.24], "O81": [4.92, 4.05, 7.17], "O82": [10.19, 2.54, 9.64], "O83": [2.01, 4.64, 1.38], "O85": [4.66, 1.78, 8.36], "O88": [2.55, 1.97, 4.9], "O90": [2.51, 6.78, 6.02], "O93": [1.14, 7.0, 0.27], "O97": [11.41, 7.16, 5.08], "O98": [12.08, 2.31, 11.23], "O100": [10.27, 9.3, 6.45], "O101": [0.03, 2.55, 3.1], "O103": [2.78, 0.92, 10.2], "O106": [0.56, -0.23, 9.88], "O107": [6.45, 5.98, 5.88], "Te108": [1.27, 5.35, 5.73]}}, {"charge": "+1", "unpaired_electrons": 1, "carriers": "on or beside the defect", "formation_energy_in_r2scan_ev": 7.99, "correction_included_in_hse06_ev": 0.04, "bonds_of_the_added_Te": "O at 1.91, O at 1.97, O at 1.98, O at 2.05, O at 2.10, O at 2.24 Å", "atoms_with_most_spin": [{"atom": "Te108", "spin": 0.25}, {"atom": "O75", "spin": 0.17, "from_the_added_atom_angstrom": 2.1, "bonds": "Hf at 2.08, Te at 2.10, Hf at 2.38 Å"}, {"atom": "O76", "spin": 0.12, "from_the_added_atom_angstrom": 2.0, "bonds": "Te at 1.97, Hf at 2.14, Hf at 2.18 Å"}, {"atom": "O97", "spin": 0.11, "from_the_added_atom_angstrom": 2.2, "bonds": "Hf at 2.13, Hf at 2.14, Hf at 2.14, Te at 2.24 Å"}], "unpaired_electrons_tried_in_either_method": [1], "starts": {"HSE06": 1, "r²SCAN": 16}, "largest_force_ev_per_angstrom": 0.028, "relaxed_positions_of_atoms_that_moved_over_0.15_angstrom": {"Hf2": [10.3, 7.34, -0.11], "Hf5": [4.4, 5.79, 6.17], "Hf6": [0.92, 1.84, 9.26], "Hf9": [4.13, 1.45, 3.67], "Hf12": [1.38, 5.51, 9.44], "Hf14": [5.83, 3.36, 8.95], "Hf16": [10.15, 3.7, 4.11], "Hf18": [8.97, 4.34, 9.41], "Hf21": [1.79, 3.06, 2.34], "Hf23": [8.03, 4.64, 2.12], "Hf27": [1.82, -0.01, 0.95], "Hf28": [3.69, 2.39, 6.71], "Hf29": [4.43, 0.03, 9.46], "Hf30": [0.7, 1.41, 5.91], "Hf34": [9.93, 10.06, 1.89], "O36": [9.88, 5.16, 2.71], "O42": [3.68, 9.25, 9.37], "O44": [1.65, 3.63, 9.0], "O46": [5.04, 1.29, 5.59], "O47": [6.96, 5.09, 8.85], "O50": [0.39, 3.42, 5.66], "O51": [7.59, 2.47, 8.98], "O53": [2.9, 4.3, 6.0], "O56": [8.78, 3.64, 0.56], "O57": [6.58, 10.68, 8.55], "O58": [3.86, 3.37, 2.73], "O60": [6.14, 1.45, 3.13], "O63": [10.79, 7.42, 1.89], "O65": [4.31, 10.33, 7.34], "O67": [8.6, 6.25, 0.52], "O70": [13.88, 1.36, 2.22], "O71": [8.82, 2.65, 2.74], "O74": [4.64, 10.47, 3.18], "O75": [1.33, 4.99, 3.65], "O77": [3.37, 5.58, 10.19], "O79": [-0.52, 5.29, -0.74], "O81": [4.91, 4.05, 7.23], "O82": [10.19, 2.55, 9.61], "O83": [2.01, 4.64, 1.17], "O84": [5.07, 3.41, 10.73], "O85": [4.68, 1.77, 8.38], "O86": [10.25, 9.09, 3.67], "O87": [9.67, 2.06, 5.26], "O88": [2.58, 1.86, 4.97], "O90": [2.54, 6.75, 6.08], "O91": [0.56, 10.8, 4.81], "O92": [10.1, 9.37, -0.03], "O93": [1.19, 7.02, 0.26], "O97": [11.37, 7.31, 5.08], "O98": [12.08, 2.33, 11.18], "O99": [2.27, 7.29, 8.79], "O100": [10.23, 9.33, 6.47], "O101": [-0.02, 2.56, 2.97], "O102": [7.67, 8.25, 9.7], "O103": [2.79, 0.92, 10.23], "O106": [0.57, -0.23, 9.89], "O107": [6.46, 5.98, 5.92], "Te108": [1.27, 5.27, 5.73]}}, {"charge": "0", "unpaired_electrons": 0, "carriers": "on or beside the defect", "lowest_of_the_charges_tried_at_fermi_levels": "above 2.28 eV and below 3.42 eV", "formation_energy_in_r2scan_ev": 9.03, "bonds_of_the_added_Te": "O at 1.91, O at 2.04, O at 2.07, O at 2.20, O at 2.21 Å", "other_minima": [{"uncorrected_energy_over_this_in_hse06_ev": 0.19, "unpaired_electrons": 0}], "unpaired_electrons_tried_in_either_method": [0, 2], "starts": {"HSE06": 2, "r²SCAN": 32}, "largest_force_ev_per_angstrom": 0.007, "relaxed_positions_of_atoms_that_moved_over_0.15_angstrom": {"Hf2": [10.27, 7.35, -0.1], "Hf3": [4.25, 4.71, 1.05], "Hf5": [4.4, 5.74, 6.13], "Hf6": [0.98, 1.88, 9.21], "Hf8": [9.76, 6.82, 3.69], "Hf9": [4.15, 1.43, 3.56], "Hf10": [7.99, 4.67, 6.35], "Hf13": [7.33, 2.04, 4.69], "Hf14": [5.89, 3.34, 8.9], "Hf16": [10.16, 3.49, 4.16], "Hf17": [-0.28, 9.85, 8.46], "Hf18": [8.83, 4.47, 9.64], "Hf21": [1.69, 3.06, 2.3], "Hf23": [7.83, 4.46, 2.38], "Hf26": [10.16, 2.06, 0.84], "Hf27": [1.83, 0.01, 0.93], "Hf28": [3.83, 2.39, 6.67], "Hf30": [1.04, 0.97, 5.98], "Hf33": [0.96, 8.84, 5.05], "Hf34": [9.91, 10.1, 1.95], "Hf35": [8.9, 1.91, 7.7], "O36": [9.67, 5.01, 2.85], "O37": [3.02, 9.05, 5.16], "O38": [9.65, 5.3, 5.31], "O42": [3.81, 9.28, 9.3], "O45": [4.61, 7.12, 7.56], "O46": [5.34, 1.43, 5.45], "O47": [6.91, 5.13, 8.93], "O50": [0.5, 2.68, 5.26], "O51": [7.66, 2.52, 9.25], "O53": [3.09, 4.15, 5.6], "O54": [10.98, 1.18, 7.4], "O55": [6.65, 8.57, 6.78], "O56": [8.8, 3.6, 0.76], "O57": [6.64, 10.65, 8.56], "O58": [3.8, 3.33, 2.62], "O60": [6.14, 1.41, 3.02], "O61": [10.55, 8.1, 8.65], "O63": [10.76, 7.17, 1.9], "O66": [7.12, 4.09, 4.38], "O67": [8.58, 6.23, 0.4], "O68": [6.14, 5.39, 1.57], "O70": [13.77, 1.36, 2.29], "O71": [8.59, 2.63, 3.09], "O73": [9.3, 3.95, 7.74], "O74": [4.62, 10.44, 3.15], "O75": [1.26, 4.96, 3.62], "O76": [0.4, 5.83, 7.56], "O77": [3.29, 5.65, 10.11], "O79": [-0.53, 5.3, -0.68], "O80": [2.22, 1.59, 7.56], "O81": [4.74, 4.14, 7.38], "O82": [10.2, 2.5, 9.55], "O83": [1.99, 4.64, 1.13], "O85": [4.84, 1.71, 8.29], "O86": [10.24, 8.95, 3.63], "O87": [9.16, 2.52, 5.6], "O88": [2.86, 1.43, 5.1], "O90": [2.49, 6.58, 6.02], "O91": [0.4, 10.68, 4.69], "O92": [10.08, 9.35, 0.08], "O93": [1.18, 7.08, 0.25], "O96": [7.09, 2.9, 6.79], "O97": [11.38, 7.13, 5.04], "O98": [12.14, 2.31, 11.1], "O100": [10.37, 9.25, 6.37], "O101": [-0.22, 2.64, 2.67], "O102": [7.64, 8.25, 9.67], "O103": [2.87, 0.92, 10.26], "O105": [1.4, 9.63, 7.06], "O107": [6.46, 6.04, 6.09], "Te108": [1.3, 5.13, 5.68]}}, {"charge": "−1", "unpaired_electrons": 1, "carriers": "on or beside the defect", "lowest_of_the_charges_tried_at_fermi_levels": "above 3.42 eV", "formation_energy_in_r2scan_ev": 11.61, "correction_included_in_hse06_ev": 0.09, "bonds_of_the_added_Te": "O at 1.91, O at 1.93 Å", "atoms_with_most_spin": [{"atom": "Te108", "spin": 0.57}], "unpaired_electrons_tried_in_either_method": [1], "starts": {"HSE06": 1, "r²SCAN": 32}, "largest_force_ev_per_angstrom": 0.046, "relaxed_positions_of_atoms_that_moved_over_0.15_angstrom": {"Hf2": [10.37, 7.34, -0.07], "Hf3": [4.31, 4.75, 1.02], "Hf5": [4.47, 5.52, 5.97], "Hf6": [0.98, 1.82, 9.19], "Hf8": [9.8, 6.83, 3.71], "Hf9": [4.12, 1.6, 3.58], "Hf12": [1.36, 5.52, 9.48], "Hf13": [7.33, 2.06, 4.68], "Hf14": [5.84, 3.37, 8.88], "Hf16": [10.21, 3.5, 4.13], "Hf17": [-0.3, 9.83, 8.47], "Hf18": [8.81, 4.5, 9.63], "Hf19": [6.53, 10.46, 2.45], "Hf21": [1.67, 3.15, 2.19], "Hf23": [7.85, 4.48, 2.38], "Hf26": [10.14, 2.06, 0.82], "Hf27": [1.83, 0.03, 0.97], "Hf28": [3.91, 2.34, 6.62], "Hf29": [4.47, 0.04, 9.45], "Hf30": [1.05, 0.94, 6.01], "Hf33": [0.94, 8.85, 5.04], "Hf34": [9.85, 10.13, 1.94], "Hf35": [8.89, 1.91, 7.71], "O36": [9.68, 5.02, 2.85], "O37": [3.01, 8.97, 5.19], "O42": [3.75, 9.26, 9.3], "O43": [-0.09, 0.01, 1.75], "O45": [4.65, 7.09, 7.5], "O46": [5.38, 1.28, 5.46], "O47": [6.88, 5.15, 8.93], "O48": [7.94, 9.2, 1.48], "O50": [0.44, 2.67, 5.4], "O51": [7.64, 2.56, 9.22], "O53": [4.06, 3.74, 5.08], "O54": [10.98, 1.15, 7.42], "O55": [6.69, 8.56, 6.73], "O56": [8.81, 3.63, 0.74], "O57": [6.63, 10.65, 8.55], "O58": [3.75, 3.36, 2.42], "O60": [6.09, 1.49, 3.01], "O63": [10.8, 7.15, 1.92], "O64": [8.71, 0.63, 0.79], "O65": [4.35, 10.32, 7.22], "O66": [7.16, 4.11, 4.35], "O67": [8.61, 6.29, 0.35], "O68": [6.18, 5.41, 1.56], "O69": [6.13, 10.75, 0.38], "O70": [13.75, 1.42, 2.3], "O71": [8.62, 2.64, 3.08], "O73": [9.3, 3.95, 7.74], "O74": [4.59, 10.51, 3.19], "O75": [1.24, 4.79, 3.45], "O77": [3.33, 5.65, 10.1], "O79": [-0.52, 5.29, -0.69], "O80": [2.25, 1.58, 7.56], "O81": [4.49, 4.17, 7.53], "O82": [10.18, 2.46, 9.53], "O83": [1.9, 4.68, 0.94], "O85": [4.89, 1.68, 8.27], "O86": [10.19, 8.98, 3.6], "O87": [9.12, 2.62, 5.6], "O88": [2.84, 1.34, 5.12], "O90": [2.59, 6.34, 6.02], "O91": [0.34, 10.69, 4.72], "O92": [10.01, 9.31, 0.08], "O93": [1.21, 7.1, 0.28], "O94": [5.28, 7.34, 10.4], "O96": [7.0, 2.96, 6.76], "O97": [11.34, 7.24, 5.1], "O100": [10.27, 9.3, 6.42], "O101": [-0.2, 2.56, 2.68], "O102": [7.49, 8.27, 9.66], "O103": [2.85, 0.92, 10.25], "O105": [1.38, 9.57, 7.06], "O107": [6.49, 6.01, 6.06], "Te108": [1.31, 4.93, 6.05]}}]}